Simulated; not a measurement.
{"formula": "Ga2Se5", "space_group": "C2/m", "property": "Seebeck coefficient against doping and temperature", "of": {"carriers": "electrons"}, "method": {"name": "Boltzmann equation at a constant relaxation time, on HSE06's bands with spin–orbit coupling, as our own script fitted them to its levels and r²SCAN's", "program": "The DFT code and BoltzTraP2 26.3.1"}, "notes": ["BoltzTraP2 interpolated the bands from 629 k-points that symmetry leaves distinct, and misses further points near the edges by about 4 meV.", "Each mass is that of one parabolic band with as many electrons and the same conductivity or Seebeck coefficient.", "The values without an axis are for grains of all orientations side by side. In so low a symmetry the axes are the conductivity's principal ones, which are found anew at each doping and temperature.", "While one sign of carrier conducts, the coefficient depends on how the relaxation time changes with energy, and not on its length. The second set of values has scattering in proportion to the density of states, which in doped crystals missed measurements by more, nearly always falling short, and sometimes had the wrong sign.", "Doping only moves the Fermi level in the static crystal's bands, which is crude at 10²¹ per cm³. Phonon drag and polarons are left out, and whether the crystal can be so doped or so heated isn't calculated.", "The remaining notes are on the crystal's structure and ground state.", "The gap in r²SCAN+rVV10 is typically 20 to 30% too narrow, by our tests."], "caution": "Some of these results are doubtful; see the notes after them.", "values": {"net_doping_per_cm3": [1e+18, 1e+19, 1e+20, 1e+21], "seebeck_coefficient_microvolt_per_K": {"300 K": [-395, -206, -76, -22], "600 K": [-504, -310, -147, -45], "900 K": [-575, -379, -200, -67]}, "seebeck_coefficient_with_scattering_by_density_of_states_microvolt_per_K": {"300 K": [-335, -150, -25, -3], "600 K": [-426, -232, -67, -1], "900 K": [-486, -290, -111, -4]}, "seebeck_coefficient_by_axis_microvolt_per_K": {"best conducting": {"300 K": [-398, -210, -82, -23], "600 K": [-512, -318, -156, -45], "900 K": [-585, -389, -209, -66]}, "second": {"300 K": [-392, -203, -68, -16], "600 K": [-490, -295, -127, -38], "900 K": [-554, -358, -177, -66]}, "third": {"300 K": [-383, -194, -61, -22], "600 K": [-480, -286, -123, -55], "900 K": [-552, -357, -182, -84]}}, "conductivity_over_relaxation_time_1e18_per_ohm_m_s": {"300 K": [0.12, 1.1, 9.6, 57], "600 K": [0.1, 1.0, 8.8, 53], "900 K": [0.086, 0.85, 7.7, 48]}, "conductivity_over_relaxation_time_by_axis_1e18_per_ohm_m_s": {"best conducting": {"300 K": [0.22, 2.2, 19, 130], "600 K": [0.2, 2.0, 18, 120], "900 K": [0.18, 1.8, 16, 110]}, "second": {"300 K": [0.093, 0.91, 7.2, 27], "600 K": [0.076, 0.75, 6.1, 26], "900 K": [0.059, 0.58, 5.0, 24]}, "third": {"300 K": [0.037, 0.36, 2.5, 9.7], "600 K": [0.028, 0.27, 2.1, 9.8], "900 K": [0.021, 0.21, 1.8, 9.6]}}, "undoped_seebeck_coefficient_microvolt_per_K": {"900 K": -443}, "undoped_seebeck_coefficient_with_scattering_by_density_of_states_microvolt_per_K": {"900 K": -900}, "undoped_seebeck_coefficient_by_axis_microvolt_per_K": {"best conducting": {"900 K": -426}, "second": {"900 K": -487}, "third": {"900 K": -463}}, "undoped_conductivity_over_relaxation_time_1e18_per_ohm_m_s": {"900 K": 0.00014}, "undoped_conductivity_over_relaxation_time_by_axis_1e18_per_ohm_m_s": {"best conducting": {"900 K": 0.00028}, "second": {"900 K": 9.1e-05}, "third": {"900 K": 3.3e-05}}, "undoped_carriers_of_each_sign_per_cm3": {"900 K": 1100000000000000.0}, "fermi_level_above_the_conduction_band_bottom_eV": {"300 K": [-0.05, 0.02, 0.14, 0.42], "600 K": [-0.17, -0.05, 0.11, 0.41], "900 K": [-0.32, -0.14, 0.07, 0.38]}, "conductivity_mass_in_electron_masses": {"300 K": [0.24, 0.25, 0.29, 0.5], "600 K": [0.28, 0.28, 0.32, 0.53], "900 K": [0.33, 0.33, 0.36, 0.58]}, "seebeck_mass_in_electron_masses": {"300 K": [0.46, 0.47, 0.57, 0.73], "600 K": [0.54, 0.55, 0.64, 0.75], "900 K": [0.63, 0.63, 0.69, 0.77]}, "highest_power_factor_over_relaxation_time_1e10_W_per_m_K2_s": {"300 K": 6.5, "600 K": 21, "900 K": 35}, "doping_at_that_power_factor_per_cm3": {"300 K": 4e+20, "600 K": 3e+20, "900 K": 3e+20}, "seebeck_coefficient_at_that_power_factor_microvolt_per_K": {"300 K": -49, "600 K": -102, "900 K": -138}, "with_a_coefficient_of_at_least_100_microvolt_per_K": {"highest_power_factor_over_relaxation_time_1e10_W_per_m_K2_s": {"300 K": 5.7}, "doping_at_that_power_factor_per_cm3": {"300 K": 4e+19}, "seebeck_coefficient_at_that_power_factor_microvolt_per_K": {"300 K": -120}}, "gap_of_these_bands_eV": 1.82}, "structure": {"cell": {"a": 12.459, "b": 3.781, "c": 9.109, "beta": 125.78}, "sites": [["Ga", "4i", 0.3789, 0, 0.6026], ["Se", "2a", 0, 0, 0], ["Se", "4i", 0.1797, 0, 0.6031], ["Se", "4i", 0.4145, 0, 0.115]], "relaxed_in": "r²SCAN+rVV10", "starting_structure": "a calculated one from the Open Quantum Materials Database"}, "ground_state": {"method": "r²SCAN+rVV10", "program": "dft", "energy_above_hull_meV_per_atom": 33, "magnetic_order": "none"}, "notes_on_the_results": {"notes": ["The bands are r²SCAN's, corrected by a fit to HSE06's own levels at 58 k-points. Near the edges the fit misses a point that is left out of it by about 10 meV, on average.", "The bands have a gap of 1.82 eV, against a gap of 1.40 eV in r²SCAN with spin–orbit coupling.", "Within 0.3 eV of their bottom, the conduction bands have minima at a point near k = (0.48, 0, −0.33) (2 valleys) and at the zone-boundary point k = (1, 0, −0.5) (one valley, 0.26 eV higher). Here k is in the reciprocal axes of the conventional cell. Valleys with a barrier of under 15 meV between them count as one.", "The undoped values hang on the gap, and the coefficient above all on the assumption that electrons and holes have the same relaxation time. At 900 K they hold only for a perfect crystal, since a real one's defects can outnumber so few carriers. At 900 K the coefficient can be tens of μV/K off, since the sums count no state over 18 kT from the Fermi level. At 300 and 600 K the gap is too wide for the sums to give them.", "The highest power factor is sought among the dopings of 10¹⁷ to 10²¹ per cm³ that give the coefficient the carriers' own sign, and leave the Fermi level within 0.5 eV of the gap. At 300 K its coefficient is under 100 μV/K in size, so the carriers' own conduction of heat would leave a poor thermoelectric.", "The remaining notes are on the crystal's structure and ground state.", "An estimate puts this formula's other structure higher. It rests on a stored DFT result in the DFT code's r²SCAN+D4, shifted by a fit to the scale of the DFT code's r²SCAN+rVV10. Only the shift depends on a structure that a learned potential relaxed."], "on_the_method": {"known_error": "In our only tests with gaps over 1 eV in r²SCAN, on three oxides and TiCoSb, whose gaps reach 2.2 eV, it fell short of all 14 measured coefficients, typically by a third."}}, "run_times": {"this_property": ["r²SCAN single point, 2 runs (7 atoms): 4 s (60 k-points) and 11 s (225 k-points) on 4 vCPUs.", "r²SCAN single point with band energies, 3 runs (7 atoms, 60 k-points): from 5 s (bands at 30 k-points) to 13 s (bands at 35 k-points) on 4 vCPUs, summing to 31 s.", "r²SCAN+SOC single point with band energies, 10 runs (7 atoms, 60 k-points): from 8 s (bands at 12 k-points) to 27 s (bands at 130 k-points) on 16 vCPUs (AMD EPYC), summing to 2.9 min.", "Gaussian-process model of a hybrid's correction to the bands, 4 runs: 1 to 2 s each on 4 vCPUs (Intel Xeon), summing to 6 s.", "HSE06+SOC single point with band energies, 3 runs (7 atoms, 24 k-points, light settings): from 98 s to 1.8 min (both of those: bands at 14 k-points) on 16 vCPUs (AMD EPYC), summing to 5.2 min.", "BoltzTraP2, band interpolation and Boltzmann transport (7 atoms, 6 bands, 629 irreducible k-points): 29 s on 4 vCPUs (Intel Xeon).", "BoltzTraP2, band interpolation and search for valleys (7 atoms, 6 bands, 629 irreducible k-points): 25 s on 4 vCPUs (Intel Xeon).", "Together these used 2.3 vCPU-hours."]}}